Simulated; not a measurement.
{"formula": "LaPd5Sn2", "space_group": "Immm", "property": "Mössbauer parameters", "of": {"nucleus": "119Sn"}, "method": {"name": "r²SCAN", "program": "dft", "known_error": "In our tests its isomer shifts missed 27 measured ones by 0.12 mm/s on average, and its splittings were typically a quarter off, and too large for tin(II)."}, "notes": ["The parameters are for atoms at rest. Velocities are for the γ ray of 23.87 keV. The splitting has the sign of eQVzz, for the excited level's tabulated quadrupole moment Q of −132 mb (Stone, IAEA, INDC(NDS)-0833, 2021).", "The isomer shift is against CaSnO₃ or SnO₂, from the density at the nucleus by a straight line that is fitted to the measured shifts of 27 sites. How well it ranks similar crystals hasn't been tested.", "Spin–orbit coupling is left out, which can move the gradients at and beside Sn. In our tests it moved some heavy elements' by next to nothing, and Bi's in Bi₂Se₃ by over half."], "caution": "The crystal's structure or ground state is in some doubt; see the notes after the results.", "structure": {"cell": {"a": 4.044, "b": 7.203, "c": 10.88}, "sites": [["La", "2a", 0, 0, 0], ["Pd", "2d", 0.5, 0, 0.5], ["Pd", "8l", 0, 0.1954, 0.3706], ["Sn", "4j", 0.5, 0, 0.2578]], "relaxed_in": "r²SCAN", "starting_structure": "a calculated one from the Alexandria database"}, "values": {"sites": {"Sn": {"isomer_shift_mm_per_s": 1.75, "quadrupole_splitting_mm_per_s": -1.2, "Vzz_1e21_V_per_m2": 13.5, "asymmetry": 0.65, "Vzz_axis": "along a"}}}, "ground_state": {"method": "r²SCAN", "program": "dft", "energy_above_hull_meV_per_atom": 104, "magnetic_order": "none"}, "notes_on_the_results": {"notes": ["By Löwdin's projections, Sn's valence shell holds 1.40 s and 2.73 p electrons, of which the p orbital along the axis of Vzz holds 0.82 electrons, and the two across it 0.96 each on average. These counts move charge from anions to cations, so they compare only between sites with like neighbours, and to about 0.03 electron. In our tests an imbalance of under 0.2 electron followed the gradient poorly. In a few test crystals an s electron was worth about +3.6 mm/s of shift, and a p electron −0.4.", "The remaining notes are on the crystal's structure and ground state.", "Started from a learned potential's guess instead, DFT relaxes the crystal into another form, with space group Immm and 19.74 Å³ per atom, which is 25 meV per atom lower, and which the energy above the hull doesn't count."]}, "run_times": {"this_property": ["r²SCAN single point with electric field gradients, 2 runs (8 atoms): 18 s (1,296 k-points) and 35 s (2,400 k-points) on 16 vCPUs (Intel Xeon).", "r²SCAN single point (8 atoms, 540 k-points): 46 s on 4 vCPUs (Intel Xeon).", "Together these used 17 vCPU-minutes."]}}